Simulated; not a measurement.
{"material": "amorphous SiO₂/largely crystalline HfO₂ with an oxide layer of 75% Ti and 25% Sn", "family": "dipole layers between amorphous silica and largely crystalline hafnia", "design": {"dopant": "Sn", "codopant": "Ti", "share": 75}, "added_cations_1e14_per_cm2": {"Sn": 1.81, "Ti": 5.44}, "method": "Learned potentials made this structure. NEP89 quenched the two films, and PET-MAD relaxed them, and then, with every mass set to 25 u, melted the middle of the stack at 5000 K, held it at 3200 K for 4.5 ps, cooled it to 1400 K in 9 ps and then to 100 K, and relaxed it. r²SCAN at 500 eV (PAW, Γ point, dipole correction) then relaxed it for up to 12 steps, towards 0.12 eV/Å. Atoms tagged 0 stayed where the potentials put them, and those tagged 2 moved as one body. The undoped stacks' and crystalline oxides' values were calculated beforehand in the DFT code, with the same PAW files. A threshold shift is the vacuum step of a blank, which is the same stack with a layer of HfO₂, less this stack's.", "check_against_measurements": "This method missed its check: for six elements, differences between mean shifts were 0.32 V off, where 0.25 was allowed and predicting no change gives 0.44. That supports a large change's direction, and not its size. The other quantities are unchecked. No measured shift was compared for Sn. Measured with Ti alone, in other stacks: about +0.25 V for 1 nm of its oxide (Maeng et al., Applied Physics Letters 96, 082905, 2010).", "limits": "There is no silicon channel, gate metal or fixed charge, and the layer was put at the interface by hand. The potentials have no explicit long-range electrostatics. PET-MAD's energies favour large dipoles more than r²SCAN's do, so it probably exaggerates differences between layers. The slab's free faces can set its gap. The melt's height is fixed by an assumed volume for each oxide, which the added thickness mostly repeats.", "note": "This is one small glass. Its step scatters from glass to glass by 0.6 to 1.2 V, depending on the layer, so only the mean of many is a prediction. A state's shares are as the DFT code divides it among the atoms, and another division would give other shares.", "zero_of_the_shifts": "The blank only adds HfO₂ to HfO₂, which should shift nothing, yet its vacuum step lies 0.26 ± 0.05 V from that of the stack with no layer, for an unknown cause. So the zero of these shifts is unsure by about that much, and those from the blank were mostly more negative than the measured ones. This layer's mean shift is negative from the blank and positive from the stack with no layer, so the calculation doesn't show which way it moves a threshold.", "threshold_shift_of_all_cells_V": {"mean": -0.15, "standard_error": 0.065, "cells": 123, "mean_from_the_stack_with_no_layer": 0.126}, "r2SCAN": {"vacuum_step_hafnia_less_silica_eV": -0.12, "slab_gap_eV": 2.476, "highest_filled_state_shares": {"O": 0.94, "Si": 0.0, "Hf": 0.05, "Ti": 0.0, "Sn": 0.0}, "lowest_empty_state_shares": {"O": 0.52, "Si": 0.05, "Hf": 0.02, "Ti": 0.08, "Sn": 0.33}, "threshold_shift_V": -1.709, "largest_force_left_eV_per_angstrom": 0.085, "dopants": {"Sn": {"effective_coordination_number": 4.69, "oxygen_bond_angstrom": 2.007, "share_of_its_oxygens_on_Si": 0.7, "share_of_its_oxygens_on_Hf": 0.2}, "Ti": {"effective_coordination_number": 3.92, "oxygen_bond_angstrom": 1.835, "share_of_its_oxygens_on_Si": 0.52, "share_of_its_oxygens_on_Hf": 0.44}}, "Si_O_Si_bridges": 36, "oxygens_on_one_Si": 24, "O_O_bonds": 0}, "structure_from_the_learned_potentials": {"cell_angstrom": [10.5, 10.5, 29.0], "elements": "O O Si O O Si O O O O Si Si O Si O O Si Si Si O Si O O O Si Si O O O O Si Si O O O O Si O O O O O Si O Si Si O Si O O O O Si O O O O O O O O Si O Si Si Si O O Si O O O O O Hf O O O O O O Hf Hf Hf Hf O Hf Hf O O O O O O O Hf O Hf O O O O O O Hf O Hf Hf O O Hf O Hf O O O O O Hf Hf Hf O O Hf O O O Hf O O O Hf Hf O O Hf O O O O Hf Hf O O O O O Ti Sn O O O O O Ti O O O O Ti O Ti O Ti Ti Sn O O", "tags": "100111001101111001110010100101000110100000010100001100010110011111110101211221212111122111112222212112211222112221221111111122221112212212112222111111111111111111111111", "positions_angstrom": [[7.878, 2.496, 11.596], [4.109, 6.675, 7.358], [1.584, 4.051, 7.881], [6.317, 10.152, 16.513], [9.827, 4.693, 11.246], [0.46, 9.932, 11.614], [2.352, 7.379, 5.604], [8.678, 5.124, 7.498], [3.442, 1.767, 10.066], [8.624, 3.333, 9.489], [1.629, 8.667, 6.325], [8.409, 3.96, 10.923], [2.085, 0.899, 14.162], [1.286, 8.045, 9.472], [7.837, 8.092, 12.114], [1.655, 8.47, 7.951], [7.398, 9.168, 8.414], [0.762, 5.306, 10.571], [7.988, 9.572, 11.501], [8.679, 3.724, 17.84], [3.836, 0.393, 6.183], [2.869, 3.189, 7.413], [1.778, 5.572, 11.77], [0.127, 3.354, 7.717], [7.541, 2.523, 17.604], [7.943, 5.652, 6.134], [7.91, 9.407, 5.314], [1.056, 8.958, 12.711], [6.96, 10.434, 7.494], [0.411, 6.681, 9.74], [5.672, 6.67, 7.777], [6.789, 10.482, 5.873], [5.194, 10.15, 5.633], [0.477, 9.301, 10.123], [2.682, 7.816, 10.248], [5.534, 3.272, 6.539], [7.735, 9.73, 15.912], [0.074, 8.82, 5.837], [6.182, 8.06, 8.473], [6.534, 6.389, 6.446], [7.602, 4.289, 5.262], [2.514, 9.981, 5.931], [3.943, 3.288, 6.183], [4.582, 9.83, 10.03], [9.007, 8.393, 6.04], [0.956, 7.031, 15.1], [3.984, 0.674, 7.788], [2.973, 6.073, 6.352], [8.116, 2.613, 7.164], [3.692, 1.853, 5.429], [1.159, 0.881, 11.68], [1.547, 4.321, 9.516], [9.042, 3.619, 8.012], [3.614, 4.779, 5.529], [7.008, 1.477, 5.229], [4.526, 4.413, 10.689], [8.846, 6.849, 5.487], [2.295, 2.985, 12.458], [7.162, 4.979, 11.065], [8.65, 8.45, 7.638], [5.913, 5.393, 8.746], [4.499, 0.773, 9.326], [6.941, 0.22, 12.065], [1.295, 1.792, 13.032], [6.468, 1.604, 11.312], [5.727, 5.453, 10.383], [6.033, 7.647, 17.451], [5.984, 1.459, 9.766], [7.038, 2.917, 5.998], [7.812, 9.557, 9.908], [1.665, 5.462, 7.103], [8.56, 1.236, 17.857], [0.374, 5.987, 23.765], [7.232, 5.71, 14.521], [2.553, 4.158, 19.703], [8.014, 7.728, 21.756], [5.293, 0.733, 21.951], [9.172, 2.462, 20.128], [8.058, 2.476, 23.711], [3.846, 9.542, 20.016], [0.368, 2.487, 23.77], [4.826, 6.088, 18.268], [2.354, 7.802, 19.696], [10.38, 5.955, 18.247], [2.159, 4.105, 16.361], [0.366, 9.49, 23.772], [6.766, 4.227, 23.338], [7.819, 4.318, 19.732], [9.084, 9.763, 19.98], [3.879, 8.908, 12.711], [8.907, 9.329, 16.933], [1.003, 5.975, 16.352], [8.014, 4.225, 21.753], [8.058, 9.473, 23.717], [5.293, 4.232, 21.948], [1.516, 7.738, 23.342], [0.043, 0.735, 21.954], [2.57, 0.712, 19.651], [2.764, 7.744, 21.756], [3.81, 2.496, 20.139], [1.585, 2.231, 16.515], [8.014, 0.724, 21.758], [5.293, 7.736, 21.95], [0.79, 0.635, 18.182], [4.933, 9.498, 17.868], [0.041, 7.737, 21.955], [4.178, 2.483, 22.237], [6.764, 7.728, 23.341], [6.257, 10.018, 19.212], [3.969, 2.845, 15.642], [1.514, 0.737, 23.345], [8.063, 5.972, 23.711], [9.429, 2.482, 22.24], [3.617, 0.681, 17.823], [5.617, 2.481, 23.765], [2.809, 9.489, 23.716], [0.639, 7.771, 18.296], [3.64, 9.988, 15.589], [5.794, 3.899, 14.976], [10.232, 9.502, 18.403], [10.399, 2.386, 18.475], [6.419, 5.483, 19.221], [1.429, 5.926, 19.728], [7.646, 0.679, 19.748], [2.765, 4.236, 21.752], [2.814, 5.988, 23.706], [2.812, 2.491, 23.714], [9.431, 5.982, 22.239], [1.09, 8.598, 15.471], [1.336, 9.52, 19.935], [9.267, 5.677, 19.933], [9.427, 9.484, 22.243], [6.763, 0.728, 23.343], [3.917, 5.954, 20.105], [5.621, 5.981, 23.762], [4.181, 5.984, 22.234], [8.658, 6.363, 17.133], [0.043, 4.232, 21.954], [7.476, 8.228, 15.146], [1.345, 2.47, 19.855], [1.519, 4.235, 23.34], [4.177, 9.485, 22.241], [5.616, 9.481, 23.769], [2.764, 0.742, 21.759], [0.851, 4.137, 18.026], [2.37, 6.833, 14.231], [5.24, 2.178, 12.19], [3.783, 2.932, 11.377], [8.342, 7.112, 13.722], [5.33, 6.904, 10.953], [3.624, 7.794, 18.106], [5.725, 5.283, 16.459], [10.168, 6.694, 14.138], [4.383, 4.651, 13.643], [3.108, 1.25, 16.04], [10.26, 2.169, 13.477], [3.454, 4.606, 17.861], [6.761, 2.522, 19.065], [7.418, 2.87, 14.054], [7.111, 6.64, 16.364], [9.372, 10.273, 11.959], [4.174, 8.364, 11.057], [6.587, 2.659, 16.385], [2.65, 5.173, 13.344], [8.491, 1.612, 13.542], [2.472, 9.264, 14.123], [8.27, 0.26, 14.74], [1.637, 4.299, 14.472]]}, "structure_after_r2SCAN": {"cell_angstrom": [10.5, 10.5, 29.0], "elements": "O O Si O O Si O O O O Si Si O Si O O Si Si Si O Si O O O Si Si O O O O Si Si O O O O Si O O O O O Si O Si Si O Si O O O O Si O O O O O O O O Si O Si Si Si O O Si O O O O O Hf O O O O O O Hf Hf Hf Hf O Hf Hf O O O O O O O Hf O Hf O O O O O O Hf O Hf Hf O O Hf O Hf O O O O O Hf Hf Hf O O Hf O O O Hf O O O Hf Hf O O Hf O O O O Hf Hf O O O O O Ti Sn O O O O O Ti O O O O Ti O Ti O Ti Ti Sn O O", "tags": "100111001101111001110010100101000110100000010100001100010110011111110101211221212111122111112222212112211222112221221111111122221112212212112222111111111111111111111111", "positions_angstrom": [[7.846, 2.552, 11.634], [4.109, 6.675, 7.358], [1.584, 4.051, 7.881], [6.082, 10.393, 16.436], [9.831, 4.728, 11.202], [0.444, 10.023, 11.594], [2.352, 7.379, 5.604], [8.678, 5.124, 7.498], [3.438, 1.835, 10.066], [8.604, 3.34, 9.49], [1.629, 8.667, 6.325], [8.402, 4.001, 10.915], [2.047, 0.996, 14.131], [1.299, 8.101, 9.49], [7.79, 8.156, 12.134], [1.655, 8.47, 7.951], [7.398, 9.168, 8.414], [0.757, 5.356, 10.553], [7.971, 9.617, 11.491], [8.27, 3.982, 17.899], [3.836, 0.393, 6.183], [2.869, 3.189, 7.413], [1.756, 5.653, 11.756], [0.127, 3.354, 7.717], [7.166, 2.763, 17.648], [7.943, 5.652, 6.134], [7.91, 9.407, 5.314], [1.105, 9.081, 12.679], [6.96, 10.434, 7.494], [0.423, 6.734, 9.727], [5.672, 6.67, 7.777], [6.789, 10.482, 5.873], [5.194, 10.15, 5.633], [0.503, 9.374, 10.108], [2.696, 7.898, 10.273], [5.534, 3.272, 6.539], [7.512, 9.989, 15.864], [0.074, 8.82, 5.837], [6.182, 8.06, 8.473], [6.534, 6.389, 6.446], [7.602, 4.289, 5.262], [2.514, 9.981, 5.931], [3.943, 3.288, 6.183], [4.585, 9.905, 10.078], [9.007, 8.393, 6.04], [0.795, 7.23, 15.143], [3.984, 0.674, 7.788], [2.973, 6.073, 6.352], [8.116, 2.613, 7.164], [3.692, 1.853, 5.429], [1.089, 1.003, 11.652], [1.544, 4.357, 9.508], [9.042, 3.619, 8.012], [3.614, 4.779, 5.529], [7.008, 1.477, 5.229], [4.52, 4.463, 10.704], [8.846, 6.849, 5.487], [2.27, 3.08, 12.493], [7.158, 5.018, 11.05], [8.65, 8.45, 7.638], [5.913, 5.393, 8.746], [4.489, 0.828, 9.335], [6.88, 0.235, 11.988], [1.246, 1.894, 13.015], [6.445, 1.64, 11.296], [5.722, 5.494, 10.385], [5.637, 7.906, 17.404], [5.976, 1.53, 9.739], [7.038, 2.917, 5.998], [7.834, 9.562, 9.89], [1.665, 5.462, 7.103], [8.152, 1.475, 17.976], [-0.156, 6.279, 23.841], [6.953, 5.942, 14.58], [2.132, 4.428, 19.77], [7.484, 8.02, 21.832], [4.764, 1.025, 22.027], [8.639, 2.753, 20.231], [7.528, 2.768, 23.787], [3.326, 9.826, 20.163], [-0.161, 2.779, 23.846], [4.412, 6.38, 18.326], [1.933, 8.113, 19.747], [10.032, 6.201, 18.287], [1.859, 4.277, 16.413], [-0.163, 9.782, 23.848], [6.236, 4.52, 23.414], [7.362, 4.598, 19.799], [8.579, 10.061, 20.021], [3.875, 8.926, 12.779], [8.686, 9.626, 16.882], [0.766, 6.198, 16.405], [7.484, 4.518, 21.829], [7.528, 9.765, 23.793], [4.763, 4.525, 22.024], [0.986, 8.03, 23.418], [-0.486, 1.027, 22.03], [2.162, 0.986, 19.712], [2.234, 8.036, 21.832], [3.353, 2.767, 20.183], [1.348, 2.375, 16.389], [7.484, 1.017, 21.834], [4.763, 8.028, 22.026], [0.386, 0.988, 18.267], [4.57, 9.756, 17.656], [-0.488, 8.03, 22.032], [3.648, 2.775, 22.313], [6.235, 8.02, 23.417], [5.739, 10.362, 19.126], [3.719, 3.115, 15.724], [0.984, 1.03, 23.422], [7.533, 6.264, 23.787], [8.899, 2.774, 22.316], [3.23, 0.916, 17.838], [5.087, 2.773, 23.841], [2.28, 9.781, 23.792], [0.211, 8.058, 18.342], [3.498, 10.125, 15.691], [5.632, 4.177, 15.037], [9.825, 9.822, 18.509], [9.938, 2.677, 18.664], [5.991, 5.803, 19.289], [1.003, 6.187, 19.749], [7.122, 0.952, 19.816], [2.235, 4.528, 21.828], [2.285, 6.28, 23.782], [2.282, 2.783, 23.79], [8.901, 6.274, 22.315], [0.95, 8.802, 15.453], [0.863, 9.811, 19.988], [8.843, 5.906, 19.923], [8.897, 9.777, 22.319], [6.233, 1.02, 23.419], [3.464, 6.25, 20.149], [5.091, 6.273, 23.838], [3.652, 6.276, 22.31], [8.316, 6.648, 17.148], [-0.487, 4.524, 22.03], [7.248, 8.474, 15.118], [0.872, 2.785, 20.018], [0.989, 4.527, 23.416], [3.647, 9.777, 22.317], [5.086, 9.773, 23.845], [2.234, 1.034, 21.835], [0.481, 4.313, 18.019], [2.246, 7.008, 14.309], [5.224, 2.225, 12.179], [3.752, 2.999, 11.4], [8.175, 7.275, 13.824], [5.325, 6.952, 10.937], [3.246, 8.104, 18.159], [5.428, 5.503, 16.523], [10.022, 6.883, 14.149], [4.273, 4.806, 13.629], [2.885, 1.493, 16.037], [10.241, 2.336, 13.479], [3.091, 4.864, 17.916], [6.302, 2.819, 19.047], [7.437, 3.259, 14.106], [6.767, 6.9, 16.397], [9.36, 10.295, 11.933], [4.186, 8.428, 11.11], [6.327, 2.814, 16.333], [2.551, 5.36, 13.384], [8.429, 1.942, 13.632], [2.426, 9.364, 14.167], [8.06, 0.53, 14.703], [1.495, 4.518, 14.486]]}, "run_times": ["melt and quench of 2 cells with the learned potential PET-MAD, 64 runs (168 atoms): 2,200 to 5,316 s each on 4 vCPUs (AMD EPYC, Intel Xeon).", "r²SCAN relaxation, 128 runs (168 atoms): 105 to 1,274 s each on 16 vCPUs (AMD EPYC, Intel Xeon).", "HSE06 single point, 4 runs (168 atoms): 670 to 1,073 s each on 16 vCPUs (AMD EPYC, Intel Xeon)."]}